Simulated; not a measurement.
{"formula": "Cs2LiLaCl6", "space_group": "Fm-3m", "property": "Bader charges", "method": {"name": "r²SCAN+rVV10, with Bader's analysis of the density", "program": "our DFT code", "known_error": "In our tests on over 100 crystals, our DFT code's and VASP's mean charges of an element differed by 0.01 e in the median, and by about 0.3 e at most, in perchlorates, where our DFT code's match a calculation with all the electrons."}, "notes": ["A Bader charge is not an oxidation state: in a salt it's usually smaller, and in an alloy it also counts how the atoms share the space.", "Our own script averages the atoms' charges, and gives any maximum of the density on a bond between two like atoms of a non-metal or metalloid to those atoms.", "The remaining notes are on the crystal's structure and ground state.", "The gap of a halide in r²SCAN+rVV10 is typically 25 to 35% too narrow, by our tests."], "values": {"mean_charges_e": {"Cs": 0.88, "Li": 0.92, "La": 2.08, "Cl": -0.79}, "mean_basin_volumes_Å3": {"Cs": 38.2, "Li": 3.6, "La": 20.0, "Cl": 33.2}}, "structure": {"cell": {"a": 10.617}, "sites": [["Cs", "8c", 0.25, 0.25, 0.25], ["Li", "4a", 0, 0, 0], ["La", "4b", 0.5, 0.5, 0.5], ["Cl", "24e", 0.2401, 0, 0]], "relaxed_in": "r²SCAN+rVV10", "starting_structure": "a calculated one from the Materials Project"}, "ground_state": {"method": "r²SCAN+rVV10", "program": "our DFT code", "energy_above_hull_meV_per_atom": 14, "magnetic_order": "none"}, "run_times": {"this_property": ["Our DFT code, r²SCAN+rVV10 single point with Bader charges (10 atoms, 5×5×5 k-mesh): 18 s on 4 vCPUs (Intel Xeon)."]}}